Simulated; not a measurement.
{"formula": "BiIn2GaS6", "space_group": "P2_1/m", "property": "band gap under pressure", "method": {"name": "r²SCAN+rVV10, from cells of slightly less and more volume with the shape and atoms relaxed, at 0 K", "program": "dft", "known_error": "In our tests of r²SCAN on nine mostly stiff crystals without moments, the gap's dE/d ln V was on average 1.0 eV from the measured one and its dE/dP 7 meV per GPa, though a soft crystal's error per GPa can be many times that."}, "notes": ["Its molecules, chains or layers are only weakly bound to one another, so the modulus, and any slope per GPa, is rough.", "The slopes leave out spin–orbit coupling, which can change them.", "The remaining notes are on the crystal's structure and ground state.", "Without spin–orbit coupling, the gap in r²SCAN+rVV10 of a compound of Pb, Bi or Po can be far wider than the real one, as it is in PbTe and Bi₂Te₃.", "With spin–orbit coupling a gap in r²SCAN+rVV10 is usually too narrow, so it needn't be nearer the real one than the gap without."], "caution": "Some of these results are doubtful; see the notes after them.", "values": {"gap_slope_with_pressure_meV_per_GPa": null, "gap_slope_with_log_volume_eV": null, "least_direct_gap_slope_with_log_volume_eV": -0.23, "hydrostatic_bulk_modulus_GPa": 41.4}, "structure": {"cell": {"a": 11.186, "b": 3.8, "c": 12.283, "beta": 116.81}, "sites": [["Bi", "2e", 0.0936, 0.25, 0.388], ["In", "2e", 0.2401, 0.25, 0.7764], ["In", "2e", 0.4498, 0.25, 0.3563], ["Ga", "2e", 0.6666, 0.25, 0.9058], ["S", "2e", 0.0109, 0.25, 0.7803], ["S", "2e", 0.2381, 0.25, 0.1309], ["S", "2e", 0.4584, 0.25, 0.7336], ["S", "2e", 0.6418, 0.25, 0.0769], ["S", "2e", 0.656, 0.25, 0.5688], ["S", "2e", 0.8593, 0.25, 0.396]], "relaxed_in": "r²SCAN+rVV10", "starting_structure": "a calculated one from the Materials Project"}, "ground_state": {"method": "r²SCAN+rVV10", "program": "dft", "energy_above_hull_meV_per_atom": 0, "band_gap_eV": 2.22, "band_gap_with_spin_orbit_eV": 1.91, "magnetic_order": "none"}, "notes_on_the_results": {"notes": ["With 2% less and more volume (steps of 0.02 in ln V), and the shape and atoms relaxed, the pressure changes by +0.88 and −0.78 GPa, which is a bulk modulus of 41.4 GPa. Each 1% of volume changes a by 0.46%, b by 0.22% and c by 0.34%, and the angles too.", "The r²SCAN+rVV10 gap changes by −2 meV when squeezed and by −7 meV when stretched. Those make no single slope. The squeezed side alone gives a dE/d ln V of 0.10 eV and the stretched side −0.34, and neither counts as a result.", "The least direct gap changes by +2 meV when squeezed and by −7 meV when stretched, so its dE/d ln V is −0.23 eV and its dE/dP is 5.5 meV per GPa. The two sides differ, so that slope is rough.", "A slope of under 1 eV in the volume is within the method's error, so even its sign is unsure."]}, "run_times": {"this_property": ["r²SCAN+rVV10 relaxation in a fixed cell, 7 runs (20 atoms, 84 k-points): from 19 s (3 steps) to 43 s (6 steps) on 16 vCPUs, summing to 3.6 min.", "r²SCAN+rVV10 single point with band energies, 3 runs (20 atoms, bands at 35 k-points): from 9 s to 11 s (both of those: 24 k-points) on 16 vCPUs (AMD EPYC), summing to 30 s.", "Together these used 65 vCPU-minutes."]}}